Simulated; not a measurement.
{"formula": "CaICl", "space_group": "C2/m", "property": "effective masses", "method": {"name": "r²SCAN+rVV10 without spin–orbit coupling or phonons, as the bare bands' conductivity masses, averaged over each edge's carriers at 300 K", "program": "The DFT code and BoltzTraP2 26.3.1", "known_error": "In our tests against HSE06 with spin–orbit coupling, r²SCAN's mean masses were 8% off for the electrons of 12 semiconductors and 13% off for the holes of nine, which were mostly too light."}, "notes": ["The layers lie in the bc plane.", "A carrier's mass is the harmonic mean over directions.", "The distance to the next band is the least at one k-point, among the states within 0.1 eV of the edge.", "Spin–orbit coupling on its heavy atoms can change the masses markedly.", "Coordinates of k are in the reciprocal axes of the conventional cell.", "The remaining notes are on the crystal's structure and ground state.", "The gap of a halide in r²SCAN+rVV10 is typically 25 to 35% too narrow, by our tests.", "With spin–orbit coupling a gap in r²SCAN+rVV10 is usually too narrow, so it needn't be nearer the real one than the gap without."], "structure": {"cell": {"a": 13.875, "b": 4.314, "c": 7.322, "beta": 110.64}, "sites": [["Ca", "4i", 0.2473, 0, 0.2606], ["I", "4i", 0.1083, 0, 0.8204], ["Cl", "4i", 0.3514, 0, 0.6546]], "relaxed_in": "r²SCAN+rVV10", "starting_structure": "a calculated one from the Alexandria database"}, "values": {"electron_mass_mₑ": 1.2, "electron_masses_by_direction_mₑ": {"at 8° from the normal to the bc plane": 3.8, "across that direction": 0.86}, "electron_mass_within_layers_mₑ": 0.87, "electron_density_of_states_mass_mₑ": 2.2, "effective_density_of_conduction_states_at_300_K_per_cm3": 8.4e+19, "conduction_bottom_at": "zone-boundary point k = (1, 0, 0)", "distance_to_the_next_conduction_band_eV": 0.03, "hole_mass_mₑ": 1.4, "hole_masses_by_direction_mₑ": {"along b": 0.51, "along c": 9.0, "normal to the bc plane": 43}, "hole_mass_within_layers_mₑ": 0.96, "hole_density_of_states_mass_mₑ": 4.7, "effective_density_of_valence_states_at_300_K_per_cm3": 2.6e+20, "valence_top_at": "Γ", "distance_to_the_next_valence_band_eV": 0.01}, "ground_state": {"method": "r²SCAN+rVV10", "program": "dft", "energy_above_hull_meV_per_atom": 21, "magnetic_order": "none"}, "notes_on_the_results": {"notes": ["The valence band comes within 0.02 eV of its top at the zone-boundary point k = (1, 0, 0) too.", "The remaining notes are on the crystal's structure and ground state.", "The crystal's relaxation began in space group P-1 with 6 atoms in the primitive cell, and ended within 0.03 Å of the higher symmetry of space group C2/m."]}, "run_times": {"this_property": ["r²SCAN+rVV10 single point with band energies (6 atoms, 48 k-points, bands at 80 k-points): 15 s on 4 vCPUs (Intel Xeon).", "r²SCAN+rVV10 single point with band energies, 4 runs (6 atoms, 48 k-points): from 6 s (bands at 288 k-points) to 12 s (bands at 320 k-points) on 16 vCPUs, summing to 35 s.", "BoltzTraP2, band interpolation and Boltzmann transport (6 atoms, 6 bands, 594 irreducible k-points): 7 s on 4 vCPUs (AMD EPYC).", "Together these used 11 vCPU-minutes."]}}